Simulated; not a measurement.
{"property": "capture of carriers at a defect's level", "host": "hexagonal La₂O₃", "formula": "La2O3", "space_group": "P-3m1", "defect": "Mn on a site of La", "symbol": "Mn_La", "level": "(+4/+3)", "series": ["Capture at the levels of Mn_La in hexagonal La₂O₃", "Capture at the (+4/+3) level of Mn_La in hexagonal La₂O₃, alone and with a neighbouring defect", "Capture at the (+4/+3) level of defects on a site of La in hexagonal La₂O₃", "Capture at the (+4/+3) level of Mn on a cation's site, in several hosts"], "method": "Every value is calculated by DFT, and not measured, in our plane-wave PAW DFT code. Each is under its method's name: the screened hybrid HSE06; DD-r²SCAN, which is r²SCAN with a share of 1/ε∞ = 0.225 of unscreened exact exchange; the middle-range hybrid HISS; or plain r²SCAN, whose gap is too narrow. The cell has 120 sites, on r²SCAN's lattice, with one mean-value k-point and smooth cutoffs centred on 510 eV (HSE06 and HISS) and 540 eV (DD-r²SCAN and r²SCAN). Each charge's start came from a search of many sites, shapes and spins in r²SCAN and HSE06. HSE06 relaxed those starts. To find two states that a downhill path joins, one charge's structure is then given the other charge and relaxed. Each method relaxed both states at those spins, and followed each along the line through the minima, with closed shells kept unpolarised. Lower electronic states were searched for at both minima's structures, and not at the other points. The points take a looser SCF tolerance than the default, which moved a test's energy by under 0.2 meV. Where the carrier leaves its orbital on the defect, the difference of the two curves is extended as a straight line. Levels have Kumagai and Oba's correction (Phys. Rev. B 89, 195205), and count from that method's own band edges. The ions beyond the cell are added, as a second vibration that a point charge displaces, to the relaxation energies, Huang–Rhys factors, light, barriers and cross-sections. Cross-sections follow Alkauskas, Yan and Van de Walle (Phys. Rev. B 90, 075202), on each method's anharmonic curves. All take HSE06's electron–phonon coupling with the bands within 26 meV of the edge, uncorrected for the cell's charge, and a point charge's Sommerfeld factor at HSE06's harmonic mean mass. That analysis is by our own code. There is no spin–orbit coupling, dispersion term, vibrational entropy or narrowing of the gap by vibrations.", "lab_check": {"result": "This kind missed most of the marks that were set before it was compared with measurements. Only its levels passed. The figures are HSE06's, mostly for Si, Ge and GaN, and no gate oxide or silicon nitride was checked.", "levels": "Passed in HSE06 and DD-r²SCAN, and missed in the other two. 55 of 57 were found, and missed by 0.13 eV on average (10% of the gap), and by up to 0.67. DD-r²SCAN's missed by 0.13, HISS's by 0.18 and r²SCAN's by 0.28. Differences within a host missed by 0.14 eV, which is 90% of their mean size, though those over 0.2 eV had the right sign in 93% of pairs. The only three in oxides (Ga₂O₃ and ZnO) were all about 0.4 eV too shallow (34 to 71% of their depth). HSE06's gaps of GaN and AlN are 8% too narrow, and the other hybrids' 5 to 16% too wide. Oxides' gaps may be further off.", "relaxation_energies": "Missed. 20 were too large by 0.17 eV on average (53% of the measured mean), as an offset and not a factor, and the other hybrids' were larger still. In GaN about 0.07 eV of that comes from how the measured ones are defined. Changes within a host were good to 28%, and those over 0.1 eV had the right sign in 96% of pairs. Ten phonon energies were 37% too low, largely as they leave out the ions beyond the cell.", "light": "Missed. All 16 energies were too low, by 0.45 eV on average (17%; DD-r²SCAN's missed by 12% and HISS's by 11%) and by up to 1.3 in ZnO, though changes over 0.2 eV within a host all had the right sign. Ten widths in GaN were within 11% on average, but their order was unreliable.", "cross_sections": "Missed badly. 30 of 44 got a value. The 16 that release under three times their relaxation energy were off by a median factor of 10, and by up to 10⁵. The other 14 were off by a median factor of about 6,000, and by up to 10¹⁰ or more, nearly all too low, as were all 7 at attractive centres.", "barriers": "Missed. The cross-sections' own had a value for only 11, which missed by 0.02 eV on average, or as much as their size. Of the 16 classical barriers on the curves, 8 were under 0.1 eV, and the rest were 0.12 to 2.3 eV. So a high barrier or a small cross-section here doesn't show that the real capture is slow."}, "known_error": "A random sample, of 69 levels of 25 defects, was repeated in HSE06 in a cell about twice as large, at one k-point. In gaps over 2 eV the levels moved by 0.3% of the gap on average, the relaxation energies by 1.5% of their mean and the barriers by 5% of theirs. In narrower gaps those were 1.3%, 7% and 27%, the last mostly in a few cases. Cross-sections typically moved under twofold, but at worst by over 10⁵ (in Ge). By the later, fuller set of those repeats, about one in nine distances between the minima, and one in seven Huang–Rhys factors, moved by 10% or more. Searching 26 crossings in all coordinates changed their barriers by about 20% of their mean, and lowered 5 by over 0.1 eV. In a small cell, VASP's HSE06 repeated 172 sums of the two relaxation energies to 0.3% of their mean in the wider gaps, and to 0.5% in the narrower. In one more it ended in another electronic state, and was 55% higher. A barrier that rests on an extended curve is rough. Searching 47 defects again, with three times the random moves, found a state that was over 0.1 eV lower at 5 of their 154 stable charges (3%), all in oxides.", "definitions": "Q is the mass-weighted distance along the straight line from the higher charge's minimum (x = 0) to the lower's (x = 1). A charge's relaxation energy is its energy at the other's structure above its own minimum. Its phonon energy is from the cell's curvature along Q about that minimum, and its Huang–Rhys factor counts the phonons in its relaxation. A barrier on the curves is the least classical energy at which the two states meet, with the carrier at its band's edge. Tunnelling or a crossing off the line can make a real activation energy far lower, and a repulsive centre's field adds to it. Marcus's is (released − λ)²/4λ, for the mean relaxation energy λ, where the two are within twofold. A capture is inverted if it releases more than the final charge's relaxation energy. Light's energies are vertical ones, between the level and that band's edge. They're given where they lie in the gap and both charges keep the carrier on the defect, and don't show that it glows. A width is at half height, for a Gaussian. It takes one vibration along the line for all those in the cell, and so is narrower than they would give wherever soft and stiff ones both take part. A cross-section is for direct capture by many phonons alone, into one final structure, and is the coefficient over √(3kT/m), with the density-of-states mass. It leaves out capture through excited or hydrogen-like states, other vibrations, Auger capture and light, so a real one can be far larger. The carrier is taken to be in its band, though many oxides trap holes by themselves. A host's atom between the sites, with an empty site beside it, has sometimes just swung aside by about 1 Å, with its bonds whole. A small v is a vacancy.", "notes_with_values_in_HSE06_unless_they_name_another_method": ["In this host HSE06 traps a hole with no defect, about 0.29 eV from its band's edge. So a defect binds one only by as much as its level is deeper than that.", "Some of these results are doubtful; see the notes after them."], "band_gap_eV": {"HSE06": 5.24, "DD-r²SCAN": 6.03, "HISS": 5.89, "r²SCAN": 4.23}, "level_above_valence_band_eV": {"HSE06": 0.39, "DD-r²SCAN": 0.93, "HISS": 0.94, "r²SCAN": -0.25}, "distance_between_the_minima_u½Å": {"HSE06": 4.42, "DD-r²SCAN": 4.14, "HISS": 3.98, "r²SCAN": 3.38}, "longest_move_of_an_atom_Å": {"HSE06": 0.33, "DD-r²SCAN": 0.3, "HISS": 0.23, "r²SCAN": 0.28}, "part_of_each_relaxation_energy_from_ions_beyond_the_cell_eV": 0.31, "states": [{"charge": 4, "net_spin_μB": 2, "structure_in_HSE06": "One Mn lies 0.68 Å from a 7-fold site of La, with 4 O at 1.67 to 1.71 Å. Of the host's other atoms, these have drawn apart: La–O from 2.45 to 3.35 Å."}, {"charge": 3, "net_spin_μB": 1, "structure_in_HSE06": "One Mn lies 0.75 Å from a 7-fold site of La, with 4 O at 1.67 to 1.72 Å."}], "electron_capture": {"reaction": "Mn_La(+4) + e⁻ → Mn_La(+3)", "centre": "attractive", "energy_released_eV": {"HSE06": 4.84, "DD-r²SCAN": 5.1, "HISS": 4.95, "r²SCAN": 4.48}}, "hole_capture": {"reaction": "Mn_La(+3) + h⁺ → Mn_La(+4)", "centre": "repulsive", "energy_released_eV": {"HSE06": 0.39, "DD-r²SCAN": 0.93, "HISS": 0.94, "r²SCAN": -0.25}}, "agreement_between_methods": {"the_level_lies": {"in the gap's lower half": "HSE06, DD-r²SCAN and HISS", "outside the gap": "r²SCAN"}}, "atoms_in_HSE06": {"bonds_and_near_distances_that_change_most_Å_from_+4_to_+3": ["La3–O1 3.352 → 2.922", "O6–La4 2.814 → 2.537", "La6–O1 3.247 → 3.501", "O6–La7 2.622 → 2.394", "Mn1–O6 3.39 → 3.58", "O7–La5 2.717 → 2.877", "O6–La5 2.756 → 2.879"], "columns": "atom | place at x = 0, in Å from the defect's middle | move to x = 1, in Å | moments at x = 0 and 1, in μB | Bader charges likewise", "nearest_atoms": ["Mn1 | 0.00 0.00 0.00 | 0.01 0.03 -0.07 | 1.75 1.74 | 2.02 2.01", "O1 | 1.37 0.79 0.55 | 0.04 0.10 -0.32 | 0.04 0.03 | -1.07 -1.09", "O2 | -0.01 -1.66 0.23 | 0.01 0.04 -0.01 | 0.04 0.05 | -1.09 -1.09", "O3 | -1.45 0.83 0.21 | 0.04 0.05 0.02 | 0.06 0.03 | -1.09 -1.09", "O4 | 0.11 0.05 -1.71 | -0.10 -0.04 -0.08 | 0.06 0.06 | -1.15 -1.16", "O5 | -0.09 2.44 2.33 | 0.09 -0.02 -0.05 | 0.83 -0.83 | -0.86 -0.86", "O6 | 2.10 -1.29 2.33 | 0.24 0.01 -0.03 | -0.82 0.00 | -0.86 -1.43", "La1 | -2.00 1.14 -2.58 | -0.02 0.03 -0.04 | 0.01 0.01 | 2.16 2.15", "La2 | 0.00 -2.30 -2.60 | 0.01 -0.02 -0.02 | 0.01 0.01 | 2.16 2.15", "O7 | -2.28 -1.30 2.36 | -0.05 0.03 -0.06 | 0.00 0.00 | -1.43 -1.43", "La3 | 2.06 1.20 -2.71 | -0.02 -0.03 0.10 | 0.01 0.01 | 2.15 2.15", "La4 | 4.01 -0.01 0.70 | -0.06 -0.07 0.04 | 0.00 0.00 | 2.16 2.16", "La5 | -0.10 -2.27 3.66 | 0.11 0.00 -0.01 | 0.00 0.00 | 2.17 2.16", "La6 | 1.97 1.12 3.72 | 0.05 -0.09 -0.05 | 0.00 0.00 | 2.18 2.17", "La7 | 4.07 -2.29 3.74 | -0.09 0.01 -0.01 | -0.03 0.00 | 2.15 2.14"]}, "host_crystal": {"primitive_cell_Å": ["3.9352 0.0000 0.0000", "-1.9676 3.4080 0.0000", "0.0000 0.0000 6.1270"], "supercell_matrix": [[2, 4, 0], [2, -2, 0], [-1, -2, -2]], "nearest_image_Å": 13.6, "means_over_directions_in_r²SCAN": {"optical_permittivity": 4.45, "static_permittivity": 26.2, "mean_longitudinal_optical_phonon_meV": 64}, "masses_of_one_band_and_valley_in_HSE06": {"electron": {"density_of_states": 1.0, "harmonic_mean": 1.0}, "hole": {"density_of_states": 2.3, "harmonic_mean": 1.9}}}, "notes_on_the_results": {"notes_with_values_in_HSE06_unless_they_name_another_method": ["In the search for starts Mn_La(+4) had another spin within 0.1 eV, so its spin is undecided.", "Mn_La(+4) has opposed moments, and may be a broken-symmetry stand-in for its true spin state.", "In the search for starts Mn_La(+3) had another spin within 0.1 eV, so its spin is undecided.", "Mn_La(+3) has opposed moments, and may be a broken-symmetry stand-in for its true spin state.", "In HSE06, DD-r²SCAN, HISS and r²SCAN the carrier couldn't be followed, since in HSE06 another atom's moment also reverses between the two states, so there are no curves.", "In r²SCAN the level lies outside the gap, so one of the two charges would give up its carrier to a band.", "With no defect, this host traps two holes in HSE06 as an O–O bond, and this level is little deeper than that, if at all. "]}, "run_times": ["HSE06 relaxation and search for lower electronic states in our DFT code, 3 runs (120 atoms): 35 to 50 s each on one H100.", "HSE06 in our DFT code: both charges' relaxations, the points of both curves, and the searches for lower electronic states (120 atoms): 335 s on one H100.", "HSE06 relaxation of the perfect supercell, and band edges in the primitive cell, in our DFT code (120 atoms): 19 s on one H200.", "HSE06 electron–phonon couplings with the band edges in our DFT code (120 atoms): 136 s on one H100.", "DD-r²SCAN in our DFT code: both charges' relaxations, the points of both curves, and the searches for lower electronic states (120 atoms): 460 s on one H100.", "DD-r²SCAN relaxation of the perfect supercell, and band edges in the primitive cell, in our DFT code (120 atoms): 19 s on one H200.", "HISS in our DFT code: both charges' relaxations, the points of both curves, and the searches for lower electronic states (120 atoms): 400 s on one H100.", "HISS relaxation of the perfect supercell, and band edges in the primitive cell, in our DFT code (120 atoms): 31 s on one H200.", "r²SCAN in our DFT code: both charges' relaxations, the points of both curves, and the searches for lower electronic states (120 atoms): 1,686 s on 32 vCPUs (AMD EPYC).", "r²SCAN relaxation of the perfect supercell, and band edges in the primitive cell, in our DFT code (120 atoms): 18 s on 32 vCPUs (AMD EPYC)."]}